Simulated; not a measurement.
{"formula": "CuSeO4", "space_group": "P-1", "property": "orbital make-up of the electronic states", "method": {"name": "r²SCAN+U (U = 3 eV on Cu), with Löwdin's projections of the states", "program": "our DFT code", "known_error": "In our tests on eleven compounds of Cr to Ni, VASP's U, which acts on other orbitals than our DFT code's, gave the d states 1 to 9 points more of the valence edge, in one made the lowest empty state another band's, and moved the d states' centre up by up to 0.4 eV and the anion's p down by up to 0.6 in the five where those were compared, while another choice of orbitals often changes a share by 10 to 60% of itself."}, "notes": ["Our DFT code projects the states on free atoms' orbitals, made orthogonal by Löwdin's method, and our own script averages over energy, so counts and shares are approximate.", "A shell's centre is the mean energy of the middle 80% of its filled states, over all its element's atoms, and its marks are the means around their 10% and 90% points. Its count includes its share of the bonds, so a formally empty shell has one too.", "What a shell has below the lowest energy that is counted, as in the 2s bands of N, O and F, is left out, so its count can be short.", "Energies are from the valence-band top, and states are counted down to −12 eV. A shell may have gaps between its marks, so its centre is a mean and needn't be a level. Weight in a distant band can pull a mark far out, and the centre too.", "The U lowers the filled states of the shell that it acts on and raises the empty ones, so these figures depend on its size.", "The shares of the highest filled and the lowest empty state are means over any states that are degenerate with them. Those within 0.3 eV can differ, since a flatter band nearby can outweigh that state.", "The rest of the states lies in shells that aren't named, such as most elements' outer s, or in no orbital, as between the atoms. Most metals' empty p shells aren't projected on, so their neighbours' counts and shares take in part of that weight.", "These states are calculated without spin–orbit coupling, which would split Se 4p.", "The remaining notes are on the crystal's structure and ground state.", "In our tests on ten oxides and oxychlorides of divalent Cu, the gap in r²SCAN with a U missed measured ones by 0.4 eV on average, and was from 1.0 too narrow to 0.4 too wide.", "r²SCAN+U can choose the wrong magnetic order, or give one to a crystal that really has none."], "caution": "The crystal's structure or ground state is in some doubt; see the notes after the results.", "values": {"filled_shells": {"Cu 3d": {"electrons_per_atom": 9.2, "centre_eV": -3.22, "lower_mark_eV": -5.3, "upper_mark_eV": -1.5}, "Se 4p": {"electrons_per_atom": 1.4, "centre_eV": -5.82, "lower_mark_eV": -6.9, "upper_mark_eV": -2.8}, "O 2p": {"electrons_per_atom": 4.9, "centre_eV": -2.74, "lower_mark_eV": -6.8, "upper_mark_eV": -0.7}}, "shares_within_0.3_eV_of_the_valence_band_top_percent": {"O 2p": 80, "Cu 3d": 17, "the rest": 3}, "shares_within_0.3_eV_of_the_conduction_band_bottom_percent": {"Cu 3d": 66, "O 2p": 25, "Se 4p": 2, "the rest": 7}, "shares_of_the_highest_filled_state_percent": {"O 2p": 82, "Cu 3d": 16, "the rest": 2}, "shares_of_the_lowest_empty_state_percent": {"Cu 3d": 64, "O 2p": 26, "Se 4p": 2, "the rest": 8}}, "structure": {"cell": {"a": 4.822, "b": 5.077, "c": 7.353, "alpha": 70.45, "beta": 84.65, "gamma": 76.21}, "sites": [["Cu", "1a", 0, 0, 0], ["Cu", "1f", 0.5, 0, 0.5], ["Se", "2i", 0.0805, 0.6076, 0.7275], ["O", "2i", 0.1807, 0.2539, 0.7839], ["O", "2i", 0.1837, 0.6969, 0.9023], ["O", "2i", 0.2431, 0.7476, 0.5228], ["O", "2i", 0.2683, 0.2967, 0.2968]], "relaxed_in": "r²SCAN+U (U = 3 eV on Cu)", "starting_structure": "a calculated one from the Alexandria database"}, "ground_state": {"method": "r²SCAN+U", "program": "our DFT code", "energy_above_hull_meV_per_atom": 28, "magnetic_order": "antiferromagnetic"}, "notes_on_the_results": {"notes": ["The remaining notes are on the crystal's structure and ground state.", "The crystal's relaxation moved far from the starting structure.", "The crystal lies 28 meV per atom above another structure of this formula, one from the Materials Project in space group Pnma.", "The electrons with a U may settle in several states, and this is the lowest that a search found in this cell."]}, "run_times": {"this_property": ["Our DFT code, r²SCAN+U single point with density of states (24 atoms, 72 k-points, 576-point k-mesh for the density of states, spin-polarised): 3.4 min on 16 vCPUs (AMD EPYC)."]}}